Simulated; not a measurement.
{"formula": "SrMgAu2Al2", "space_group": "P-3m1", "property": "Bader charges", "method": {"name": "r²SCAN, with Bader's analysis of the density", "program": "our DFT code", "known_error": "In our tests on over 100 crystals, our DFT code's and VASP's mean charges of an element differed by 0.01 e in the median, and by about 0.3 e at most, in perchlorates, where our DFT code's match a calculation with all the electrons."}, "notes": ["A Bader charge is not an oxidation state: in a salt it's usually smaller, and in an alloy it also counts how the atoms share the space.", "Our own script averages the atoms' charges, and gives any maximum of the density on a bond between two like atoms of a non-metal or metalloid to those atoms.", "Electrons between the atoms, as in an electride, count as an atom's unless the density has a maximum there.", "The values leave out spin–orbit coupling."], "values": {"mean_charges_e": {"Sr": 1.43, "Mg": 1.6, "Au": -2.74, "Al": 1.22}, "mean_basin_volumes_Å3": {"Sr": 20.5, "Mg": 5.9, "Au": 38.4, "Al": 13.5}}, "structure": {"cell": {"a": 4.46, "c": 7.552}, "sites": [["Sr", "1a", 0, 0, 0], ["Mg", "1b", 0, 0, 0.5], ["Au", "2d", "1/3", "2/3", 0.3107], ["Al", "2d", "1/3", "2/3", 0.6834]], "relaxed_in": "r²SCAN", "starting_structure": "a calculated one from the Alexandria database"}, "ground_state": {"method": "r²SCAN", "program": "our DFT code", "energy_above_hull_meV_per_atom": 0, "magnetic_order": "none"}, "run_times": {"this_property": ["Our DFT code, r²SCAN single point with Bader charges (6 atoms, 847 k-points): 15 s on 4 vCPUs (AMD EPYC)."]}}